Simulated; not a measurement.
{"formula": "SrRhRuO6", "space_group": "P312", "property": "lattice thermal conductivity", "of": {"temperature_K": 300}, "method": {"name": "the phonons' Boltzmann equation with three-phonon, four-phonon and isotope scattering but none by spins, and wave-like tunnelling between branches, on forces from r²SCAN", "program": "The DFT code, phono3py 4.13 and FourPhonon 1.3, with our own scripts for the force constants", "known_error": "In our test of r²SCAN near 300 K on 44 crystals that are bonded in three dimensions, it lay typically 13% above single crystals' measured values and 50% above polycrystals', and one in ten was off by a factor of 2. None of those was a metal or a magnet, or held hydrogen."}, "notes": ["The crystal is taken as perfectly ordered, and any mixing of its elements on one kind of site, as in a solid solution, would usually lower the conductivity, and greatly if their masses differ widely.", "The conductivity is a mean over directions, for the perfect lattice as it is at 0 K, whether or not that survives to this temperature.", "The force constants were fitted to the forces in 78 randomly displaced supercells, without the long-range forces of Born charges, for which the crystal's gap in r²SCAN is too narrow.", "The forces are those of the antiferromagnetic state that was calculated, at 0 K. Heat that the spins carry is left out, and so is their scattering of phonons. That scattering would lower the lattice's part, above all where the spins are disordered. In our test at 300 K, MnF₂, MnO and MnTe, and NiO and Fe₂O₃ with a U, came out at 0.7 to 1.4 times their measured conductivities, but Cr₂O₃ at 3.4 times.", "The strongest bonds set the cubic forces' share, which says little of a loosely held atom.", "The carriers' medians are weighted by the heat that each mode carries, and that of the free path needn't be the product of the other two. These medians follow whichever modes still carry the heat, so more scattering can raise them.", "The carriers' speed along a direction is only its part that way, and the figures that name no direction are of the mean.", "Branches are counted from the lowest at each wavevector.", "The phonons' mesh has 1,331 wavevectors, and a listed mode's share of the heat is that of all its equivalent wavevectors together. The modes nearest Γ also stand for the longer waves that the mesh misses, so their shares, and those of the lowest frequencies, depend on the mesh.", "Tunnelling between branches is in the conductivity, and is left out of the shares of the heat and of the medians.", "The heat capacity and the diffusivity too are the vibrations' alone.", "Wavevectors q are in the reciprocal axes of the conventional cell.", "The remaining notes are on the crystal's structure and ground state.", "The ground state leaves out spin–orbit coupling, which is strong on Rh and Ru, and can change or remove the moments, and with them the order and any gap.", "r²SCAN can choose the wrong magnetic order, or give one to a crystal that really has none."], "caution": "The crystal's structure or ground state is in some doubt; see the notes after the results.", "values": {"conductivity_W_per_m_K": 5.6, "conductivity_by_axis_W_per_m_K": {"a": 6.9, "b": 6.9, "c": 3.0}, "isotopically_pure_conductivity_W_per_m_K": 5.6, "conductivity_in_100_nm_grains_W_per_m_K": 4.3, "conductivity_by_axis_within_one_100_nm_grain_W_per_m_K": {"a": 5.4, "b": 5.4, "c": 2.1}, "frequency_below_which_heat_is_carried_in_100_nm_grains_cm-1": {"50%": 78, "90%": 272}, "percent_of_heat_by_the_lowest_three_branches_in_100_nm_grains": 65, "lattice_thermal_diffusivity_mm2_per_s": 2.4, "isochoric_heat_capacity_MJ_per_m3_K": 2.32, "heat_carriers": {"median_free_path_nm": 16, "median_speed_km_per_s": 2.6, "median_lifetime_ps": 6.7, "percent_of_heat_capacity_that_carries_half_the_heat": 2.8}, "heat_carriers_along_the_best_direction": {"median_speed_km_per_s": 2.1, "median_lifetime_ps": 6.4, "percent_of_heat_capacity_that_carries_half_the_heat": 2.0}, "heat_carriers_along_the_worst_direction": {"median_speed_km_per_s": 1.7, "median_lifetime_ps": 9.6, "percent_of_heat_capacity_that_carries_half_the_heat": 0.64}, "frequency_below_which_heat_is_carried_cm-1": {"50%": 68, "90%": 204}, "percent_of_heat_by_frequency_cm-1": {"0 to 50": 32, "50 to 100": 39, "100 to 150": 9, "150 to 200": 9, "200 to 250": 1, "250 to 300": 4, "over 300": 5}, "percent_of_heat_by_branch": {"1": 21, "2": 23, "3": 28, "4": 2, "5": 1, "6": 7, "7 to 27": 18}, "modes_that_carry_the_most_heat": [{"branch": 3, "at": "q = (1/11, 0, 0)", "equivalent_wavevectors": 6, "frequency_cm-1": 43, "speed_km_per_s": 6.2, "lifetime_ps": 36, "percent_of_heat": 7.5}, {"branch": 3, "at": "q = (1/11, 0, 1/11)", "equivalent_wavevectors": 12, "frequency_cm-1": 49, "speed_km_per_s": 5.8, "lifetime_ps": 15, "percent_of_heat": 4.6}, {"branch": 3, "at": "q = (0, 0, 1/11)", "equivalent_wavevectors": 2, "frequency_cm-1": 24, "speed_km_per_s": 4.1, "lifetime_ps": 78, "percent_of_heat": 2.2}, {"branch": 2, "at": "q = (1/11, 0, 1/11)", "equivalent_wavevectors": 12, "frequency_cm-1": 26, "speed_km_per_s": 2.8, "lifetime_ps": 28, "percent_of_heat": 2.0}, {"branch": 1, "at": "q = (1/11, 0, 1/11)", "equivalent_wavevectors": 12, "frequency_cm-1": 23, "speed_km_per_s": 2.9, "lifetime_ps": 24, "percent_of_heat": 1.9}, {"branch": 3, "at": "q = (1/11, 0, 2/11)", "equivalent_wavevectors": 12, "frequency_cm-1": 61, "speed_km_per_s": 4.7, "lifetime_ps": 9.6, "percent_of_heat": 1.4}, {"branch": 3, "at": "q = (1/11, 1/11, 0)", "equivalent_wavevectors": 6, "frequency_cm-1": 72, "speed_km_per_s": 5.6, "lifetime_ps": 10, "percent_of_heat": 1.3}, {"branch": 2, "at": "q = (1/11, 1/11, 0)", "equivalent_wavevectors": 6, "frequency_cm-1": 35, "speed_km_per_s": 3.0, "lifetime_ps": 33, "percent_of_heat": 1.1}], "heat_capacity_weighted_anharmonic_linewidth_percent_of_frequency": 1.8, "cubic_forces_at_classical_thermal_displacements_percent_of_harmonic": 17, "four_phonon_percent_of_heat_carrying_phonons_scattering": 6, "tunnelling_percent_of_conductivity": 5}, "structure": {"cell": {"a": 5.214, "c": 5.233}, "sites": [["Sr", "1a", 0, 0, 0], ["Rh", "1d", "1/3", "2/3", 0.5], ["Ru", "1f", "2/3", "1/3", 0.5], ["O", "6l", 0.3868, 0.0049, 0.2975]], "relaxed_in": "r²SCAN", "starting_structure": "a calculated one from the Alexandria database"}, "ground_state": {"method": "r²SCAN", "program": "dft", "energy_above_hull_meV_per_atom": 28, "magnetic_order": "antiferromagnetic"}, "notes_on_the_results": {"notes": ["The conductivity would be 6% higher without four-phonon scattering, and unchanged in the relaxation-time approximation.", "Our own correction for the longest sound waves, which phono3py's mesh samples poorly, gives 8% of the conductivity.", "The grains' walls are taken to scatter every phonon. The conductivity in grains includes 0.28 W/(m K) of tunnelling, which was calculated again with the walls' scattering added to the modes' widths. The values by axis within one grain include tunnelling.", "Tunnelling isn't calculated again for the mean values without four-phonon scattering and with one isotope of each element, but is held at 0.28 W/(m K).", "By the fitted force constants, the lowest optical mode at Γ is 122 cm⁻¹, moving the atoms mostly along c, with 61% of its kinetic energy on Sr and 31% on O; and the lowest mode of the waves that double the cell, at L, is 39 cm⁻¹, moving the atoms mostly perpendicular to c, with 36% of its kinetic energy on Sr, 22% on O, 21% on Ru and 21% on Rh. Under 40 cm⁻¹ the fit can be off by tens of cm⁻¹, and can hide a weak instability. A mode can be low because its atoms are heavy, so these shares needn't show which atom is held most loosely.", "A separate calculation of its harmonic spectrum, by frozen waves, found no imaginary mode at its own wavevectors.", "The remaining notes are on the crystal's structure and ground state.", "Without a U, the gap in r²SCAN of a compound with moments on an open d shell can be several times too narrow."]}, "run_times": {"this_property": ["Drawing of randomly displaced supercells: 2 s on 4 vCPUs (AMD EPYC).", "r²SCAN single point, 82 runs (spin-polarised): from 45 s (54 atoms, 3×3×3 k-mesh) to 3.9 min (90 atoms, 36 k-points) on 16 vCPUs (AMD EPYC), summing to 2.5 h.", "phono3py and FourPhonon, phonon Boltzmann transport with three-phonon scattering and randomly sampled four-phonon processes, after a fit of force constants to given forces (9 atoms, 1,331 three-phonon q-points): 7.2 min on 16 vCPUs (AMD EPYC).", "Together these used 42 vCPU-hours."]}}